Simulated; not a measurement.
{"material": "amorphous Sc₀.₇Mg₀.₃O₀.₈₂N₀.₃₅ on monolayer WS₂", "family": "amorphous insulators on monolayer channels", "design": {"channel": "WS2", "host": "Sc", "guest": "Mg", "share": 0.3, "nitrogen": 0.3}, "what": "one periodic stack of amorphous Sc₀.₇Mg₀.₃O₀.₈₂N₀.₃₅ and monolayer WS₂, with two interfaces", "formula": "Mg18Sc42W12H8N22O52S24", "method": "A stack is periodic, with one perfect trigonal prismatic sheet of 12 formula units between the two faces of a film of the insulator. The film was melted and quenched alone by the learned potential PET-MAD, with every mass set to 25 u, and four hydrogens on each face, which extra anions balance (two H₂O in an oxide). Restraints kept it within 21 Å, the anions apart, and each hydrogen on an anion near its face. That potential, with D3's dispersion, laid the sheet on the film and set the stack's height. Then r²SCAN+rVV10 relaxed its atoms for up to about eight steps at Γ, and r²SCAN at one other k-point lined up the sheet and the film's middle by the potentials at their atoms. The insulator's edges are medians over 6 cells of the glass alone, which PET-MAD quenched and r²SCAN relaxed. They are from PBE0 with 1/ε∞ of exact exchange, in one snapshot of PET-MAD's zero-point and 300 K vibrations. The sheet is cut from the 2H crystal, as r²SCAN+rVV10 relaxes that. Its edges are the free sheet's in HSE06, each moved as spin–orbit coupling moves r²SCAN's. The code is our DFT code, but for the crystal, the spin–orbit shifts and the glass's ε∞, which are VASP's.", "check_against_measurements": {"summary": "This method failed its check, against 20 barriers for holes by photoemission on MoS₂ and WS₂ of one or more layers. A change of insulator was 1.31 eV off (root mean square), where 0.5 was allowed and predicting no change gives 1.28. The values were 1.0 eV off, and the worst, one each of TiO₂ and ZnO, 2.5 eV. Three changes of channel on silica were 0.95 eV off, against 0.57. Six conduction edges by internal photoemission were from 0.4 eV too low to 1.4 eV too high. These figures are from before hydrogen was tethered to the anions in the melt. The channel's gap, which the barrier for electrons subtracts, is unchecked, as are the density, the permittivity and the bonds.", "properties": {}}, "caveats": ["The barriers rest on the dipoles of the film's faces, which the potential and the assumed amount of hydrogen set, and the standard errors leave that out. The potential feels no long-range field, and nothing keeps a film unpolarised. So a stack's barriers are for the film's middle, between faces whose own can differ by 2 eV. An insulator that is grown on a sheet may meet it quite differently, and its screening of the sheet's gap isn't included.", "A stack has a gap if r²SCAN gives it over 0.3 eV at its one k-point. The others are averaged in, and the mean is unsound if they are the majority.", "By our own rule, a cell is partly crystallised if its cations' strongest Bragg peak is over half a perfect crystal's. Glassy ones have 0.15 to 0.4 of it, and some lie between.", "The hybrid's gaps of these glasses can miss those of real films by about 2 eV either way. Silica's is 9.9 eV against a measured 8.9 (Afanas'ev and Stesmans, 2000).", "The quick quench leaves defects in some films, such as molecules of water, or silicon with under four anions."], "this_stack": {"electron_barrier_ev": 2.937, "hole_barrier_ev": -0.837, "r2scan_gap_at_one_k_point_ev": 0.483}, "mean_of_all_stacks": {"electron_barrier_ev": 2.375, "hole_barrier_ev": -0.275, "percent_with_a_gap": 100.0}, "partly_crystallised": false, "strongest_bragg_peak_of_the_cations": 0.294, "closest_pair_across_without_hydrogen": {"atoms": "S–O", "angstrom": 2.8}, "hydrogens_on_no_anion": 0, "oxygens_with_two_or_more_hydrogens": 0, "quench_ps": 14.7, "structure_from_learned_potential": {"lattice_angstrom": [[10.97, 0.0, 0.0], [-5.485, 9.5, 0.0], [0.0, 0.0, 24.47]], "sites_fractional": [["W", 0.1528, 0.6579, 0.0681], ["S", 0.8202, 0.324, 0.0038], ["S", 0.8212, 0.3258, 0.1319], ["W", 0.3223, 0.9915, 0.0683], ["S", 0.9874, 0.6574, 0.0034], ["S", 0.9861, 0.6586, 0.1317], ["W", 0.1546, 0.1593, 0.0677], ["S", 0.8217, 0.8261, 0.0027], ["S", 0.8236, 0.8278, 0.1289], ["W", 0.3194, 0.4912, 0.0667], ["S", 0.989, 0.1594, 0.0035], ["S", 0.989, 0.1599, 0.1318], ["W", 0.4866, 0.8252, 0.0681], ["S", 0.1533, 0.492, 0.0032], ["S", 0.1537, 0.4922, 0.1308], ["W", 0.4881, 0.3253, 0.0674], ["S", 0.1557, 0.9919, 0.0047], ["S", 0.1541, 0.9909, 0.1307], ["W", 0.6553, 0.6588, 0.0665], ["S", 0.3206, 0.3244, 0.0034], ["S", 0.3217, 0.327, 0.1311], ["W", 0.8222, 0.9933, 0.0671], ["S", 0.487, 0.6592, 0.0032], ["S", 0.4869, 0.657, 0.1298], ["W", 0.6546, 0.1586, 0.0683], ["S", 0.3188, 0.8231, 0.0051], ["S", 0.3203, 0.8246, 0.1322], ["W", 0.8211, 0.4916, 0.0674], ["S", 0.488, 0.1581, 0.0042], ["S", 0.4883, 0.1596, 0.1324], ["W", 0.9875, 0.8239, 0.0668], ["S", 0.6549, 0.4913, 0.0032], ["S", 0.6545, 0.4924, 0.1306], ["W", 0.9875, 0.3253, 0.0675], ["S", 0.6537, 0.9919, 0.0045], ["S", 0.6547, 0.991, 0.1319], ["Sc", 0.7407, 0.9306, 0.4183], ["O", 0.2666, 0.5927, 0.8443], ["Sc", 0.1067, 0.3754, 0.3862], ["N", 0.4342, 0.5847, 0.6626], ["Sc", 0.9162, 0.5286, 0.4695], ["O", 0.2426, 0.3499, 0.796], ["Sc", 0.774, 0.8403, 0.7988], ["Mg", 0.8712, 0.2545, 0.4688], ["O", 0.2121, 0.0357, 0.3654], ["N", 0.6708, 0.2194, 0.7172], ["Sc", 0.6002, 0.2034, 0.5316], ["O", 0.5609, 0.3493, 0.57], ["O", 0.5745, 0.9137, 0.6807], ["Sc", 0.4341, 0.5642, 0.8158], ["Mg", 0.9547, 0.374, 0.5821], ["N", 0.0726, 0.4554, 0.4623], ["O", 0.415, 0.9385, 0.4083], ["O", 0.544, 0.4817, 0.7701], ["N", 0.5517, 0.7768, 0.8147], ["O", 0.5634, 0.7732, 0.4516], ["O", 0.1118, 0.7302, 0.3013], ["N", 0.8592, 0.9964, 0.6317], ["N", 0.8215, 0.5079, 0.7695], ["N", 0.1326, 0.1741, 0.6966], ["O", 0.9798, 0.385, 0.3255], ["Sc", 0.6302, 0.7691, 0.6545], ["Sc", 0.4264, 0.438, 0.6085], ["O", 0.9671, 0.8748, 0.3094], ["Sc", 0.7056, 0.5595, 0.7141], ["Sc", 0.7665, 0.5332, 0.5699], ["O", 0.9918, 0.0134, 0.7933], ["O", 0.2572, 0.0965, 0.884], ["N", 0.7427, 0.5889, 0.4815], ["O", 0.9239, 0.9198, 0.4198], ["O", 0.2342, 0.134, 0.2472], ["N", 0.6782, 0.6936, 0.2375], ["O", 0.7728, 0.3538, 0.4203], ["Sc", 0.0329, 0.0546, 0.3573], ["Sc", 0.0195, 0.0762, 0.4831], ["Sc", 0.5776, 0.1552, 0.407], ["Sc", 0.7917, 0.8755, 0.2811], ["Mg", 0.267, 0.1128, 0.6449], ["Sc", 0.4478, 0.6015, 0.2427], ["O", 0.6456, 0.2836, 0.8505], ["Sc", 0.4781, 0.6344, 0.3756], ["Sc", 0.0453, 0.2129, 0.7674], ["Sc", 0.7647, 0.1096, 0.6808], ["N", 0.0561, 0.7187, 0.4286], ["Sc", 0.2392, 0.5749, 0.6636], ["O", 0.9347, 0.0941, 0.2833], ["Sc", 0.7574, 0.2389, 0.7917], ["N", 0.3959, 0.0378, 0.5538], ["Mg", 0.4862, 0.8966, 0.487], ["O", 0.0782, 0.8577, 0.7407], ["O", 0.1076, 0.6187, 0.7092], ["O", 0.4845, 0.5286, 0.3098], ["O", 0.4153, 0.5314, 0.5342], ["O", 0.8313, 0.8896, 0.5185], ["N", 0.1717, 0.4569, 0.5939], ["O", 0.6995, 0.3911, 0.2603], ["Mg", 0.3511, 0.3153, 0.7377], ["N", 0.9651, 0.1969, 0.5346], ["Sc", 0.1888, 0.5958, 0.2945], ["Sc", 0.1863, 0.3834, 0.5154], ["O", 0.185, 0.8169, 0.8323], ["Mg", 0.9313, 0.7854, 0.4752], ["Sc", 0.3342, 0.2747, 0.391], ["O", 0.7758, 0.5572, 0.3533], ["O", 0.4922, 0.2355, 0.4627], ["N", 0.4889, 0.4627, 0.876], ["Mg", 0.2224, 0.9288, 0.4269], ["O", 0.0909, 0.9102, 0.6284], ["Mg", 0.966, 0.7193, 0.3545], ["O", 0.668, 0.137, 0.6021], ["Sc", 0.618, 0.6732, 0.5111], ["Mg", 0.9049, 0.8414, 0.5891], ["Sc", 0.1882, 0.8435, 0.5548], ["O", 0.5137, 0.2787, 0.3562], ["N", 0.6565, 0.8595, 0.3442], ["O", 0.9701, 0.7032, 0.548], ["Sc", 0.3235, 0.173, 0.5178], ["Sc", 0.9918, 0.6975, 0.7945], ["O", 0.6915, 0.6679, 0.5923], ["Sc", 0.0626, 0.2168, 0.6242], ["Sc", 0.4648, 0.952, 0.6195], ["O", 0.3574, 0.1674, 0.7915], ["Sc", 0.1405, 0.2598, 0.2633], ["O", 0.2511, 0.2357, 0.5834], ["O", 0.9604, 0.3419, 0.775], ["O", 0.8283, 0.7063, 0.8354], ["N", 0.7856, 0.4821, 0.6507], ["N", 0.7688, 0.7744, 0.7174], ["N", 0.2714, 0.5893, 0.3691], ["Sc", 0.4927, 0.9143, 0.3266], ["O", 0.3872, 0.9954, 0.2797], ["N", 0.2111, 0.2405, 0.4619], ["Sc", 0.9132, 0.446, 0.7085], ["O", 0.4728, 0.4789, 0.4182], ["O", 0.2748, 0.7603, 0.6183], ["Sc", 0.2089, 0.6619, 0.4354], ["Mg", 0.5803, 0.9213, 0.76], ["O", 0.2905, 0.7565, 0.5072], ["O", 0.1429, 0.9719, 0.4986], ["Mg", 0.4588, 0.1129, 0.7387], ["O", 0.6651, 0.0862, 0.4758], ["Sc", 0.9799, 0.9493, 0.7014], ["Mg", 0.8078, 0.3973, 0.3372], ["Sc", 0.4587, 0.1181, 0.8574], ["O", 0.231, 0.4614, 0.2457], ["O", 0.7847, 0.0642, 0.7629], ["O", 0.4796, 0.0021, 0.7973], ["Sc", 0.6398, 0.4558, 0.4199], ["O", 0.4478, 0.9549, 0.9036], ["O", 0.4475, 0.3023, 0.6721], ["O", 0.3585, 0.0067, 0.6757], ["Mg", 0.3529, 0.666, 0.5636], ["Sc", 0.6162, 0.2865, 0.6473], ["O", 0.9113, 0.1499, 0.4047], ["O", 0.5529, 0.8468, 0.5648], ["N", 0.3987, 0.7505, 0.2667], ["N", 0.1805, 0.2657, 0.3423], ["Sc", 0.5273, 0.1948, 0.2865], ["Sc", 0.1876, 0.9369, 0.2908], ["Sc", 0.6741, 0.487, 0.8329], ["N", 0.6485, 0.1385, 0.3289], ["O", 0.8198, 0.3826, 0.5328], ["Mg", 0.3161, 0.2817, 0.853], ["Mg", 0.6633, 0.5437, 0.2896], ["Mg", 0.1657, 0.9901, 0.8067], ["Sc", 0.363, 0.8068, 0.842], ["Mg", 0.8442, 0.1711, 0.3278], ["Mg", 0.173, 0.8166, 0.6807], ["O", 0.9396, 0.2961, 0.6574], ["Sc", 0.7712, 0.0175, 0.5614], ["H", 0.727, 0.6971, 0.2019], ["H", 0.2395, 0.1179, 0.2085], ["H", 0.7424, 0.4025, 0.2248], ["H", 0.3868, 0.8007, 0.2335], ["H", 0.4956, 0.4888, 0.9161], ["H", 0.526, 0.9638, 0.9249], ["H", 0.2163, 0.0555, 0.919], ["H", 0.1727, 0.5186, 0.8358]]}, "structure_after_r2scan": {"lattice_angstrom": [[10.97, 0.0, 0.0], [-5.485, 9.5, 0.0], [0.0, 0.0, 24.47]], "sites_fractional": [["W", 0.1354, 0.6449, 0.0633], ["S", 0.8028, 0.3119, 0.9986], ["S", 0.8034, 0.3125, 0.1271], ["W", 0.304, 0.9785, 0.0631], ["S", 0.9694, 0.644, 0.9981], ["S", 0.9684, 0.6455, 0.1272], ["W", 0.1365, 0.1461, 0.0627], ["S", 0.8029, 0.8127, 0.9972], ["S", 0.8049, 0.8147, 0.1248], ["W", 0.3019, 0.4789, 0.0626], ["S", 0.9709, 0.1468, 0.9981], ["S", 0.9704, 0.1462, 0.127], ["W", 0.469, 0.8125, 0.0633], ["S", 0.1359, 0.4794, 0.9983], ["S", 0.1356, 0.4786, 0.127], ["W", 0.47, 0.3128, 0.0626], ["S", 0.1362, 0.9778, 0.9996], ["S", 0.135, 0.977, 0.1262], ["W", 0.6371, 0.6463, 0.062], ["S", 0.3029, 0.3126, 0.9984], ["S", 0.3032, 0.3131, 0.1268], ["W", 0.8042, 0.98, 0.0622], ["S", 0.4689, 0.6466, 0.9985], ["S", 0.4701, 0.6449, 0.1265], ["W", 0.6364, 0.1458, 0.0631], ["S", 0.3011, 0.8102, 0.9996], ["S", 0.3023, 0.8119, 0.1277], ["W", 0.803, 0.4788, 0.0627], ["S", 0.4702, 0.1461, 0.9988], ["S", 0.4701, 0.1465, 0.1274], ["W", 0.9685, 0.8106, 0.0618], ["S", 0.6373, 0.4787, 0.9984], ["S", 0.6363, 0.4798, 0.1266], ["W", 0.97, 0.3126, 0.0627], ["S", 0.6366, 0.9789, 0.9994], ["S", 0.6374, 0.9791, 0.1272], ["Sc", 0.7452, 0.9409, 0.4215], ["O", 0.2627, 0.5936, 0.8282], ["Sc", 0.1116, 0.379, 0.3889], ["N", 0.4391, 0.5903, 0.6647], ["Sc", 0.9244, 0.5363, 0.473], ["O", 0.2429, 0.3456, 0.7973], ["Sc", 0.7828, 0.8373, 0.8024], ["Mg", 0.8774, 0.2601, 0.4708], ["O", 0.2177, 0.0411, 0.3673], ["N", 0.6741, 0.2234, 0.7189], ["Sc", 0.6072, 0.2065, 0.5334], ["O", 0.5648, 0.3504, 0.5711], ["O", 0.5801, 0.9179, 0.685], ["Sc", 0.4409, 0.57, 0.8137], ["Mg", 0.9597, 0.3738, 0.5832], ["N", 0.079, 0.4609, 0.464], ["O", 0.4209, 0.9432, 0.4088], ["O", 0.5465, 0.4813, 0.7723], ["N", 0.564, 0.7815, 0.8193], ["O", 0.5683, 0.7787, 0.4537], ["O", 0.1173, 0.7347, 0.3016], ["N", 0.8634, 0.9972, 0.6345], ["N", 0.8212, 0.4986, 0.7719], ["N", 0.1363, 0.1725, 0.6984], ["O", 0.9891, 0.3923, 0.3253], ["Sc", 0.6368, 0.7742, 0.6577], ["Sc", 0.4302, 0.4423, 0.6105], ["O", 0.9714, 0.879, 0.3122], ["Sc", 0.7061, 0.5569, 0.7157], ["Sc", 0.7701, 0.5349, 0.5718], ["O", 0.993, 0.0126, 0.7961], ["O", 0.2626, 0.0993, 0.8852], ["N", 0.7477, 0.5945, 0.4833], ["O", 0.9283, 0.9291, 0.4228], ["O", 0.2255, 0.13, 0.2464], ["N", 0.6837, 0.697, 0.2365], ["O", 0.7788, 0.3586, 0.4225], ["Sc", 0.0383, 0.059, 0.3602], ["Sc", 0.0272, 0.0802, 0.4869], ["Sc", 0.5833, 0.1592, 0.4094], ["Sc", 0.7966, 0.8792, 0.2846], ["Mg", 0.2685, 0.116, 0.6467], ["Sc", 0.4514, 0.6077, 0.2448], ["O", 0.6456, 0.281, 0.8531], ["Sc", 0.4847, 0.6412, 0.3787], ["Sc", 0.0438, 0.2131, 0.7686], ["Sc", 0.7674, 0.1144, 0.6834], ["N", 0.0624, 0.7248, 0.4298], ["Sc", 0.2442, 0.5794, 0.6655], ["O", 0.9371, 0.096, 0.2834], ["Sc", 0.7737, 0.2677, 0.7925], ["N", 0.4029, 0.0378, 0.5531], ["Mg", 0.4907, 0.9006, 0.4906], ["O", 0.0832, 0.8598, 0.7424], ["O", 0.1124, 0.6272, 0.7116], ["O", 0.4893, 0.5367, 0.3109], ["O", 0.4203, 0.5355, 0.5362], ["O", 0.8356, 0.8927, 0.5209], ["N", 0.1784, 0.4614, 0.5964], ["O", 0.6991, 0.3948, 0.2602], ["Mg", 0.3502, 0.3122, 0.7389], ["N", 0.9698, 0.2011, 0.5374], ["Sc", 0.1908, 0.5976, 0.2966], ["Sc", 0.1932, 0.3888, 0.5171], ["O", 0.1797, 0.8175, 0.8374], ["Mg", 0.9363, 0.7911, 0.4767], ["Sc", 0.3406, 0.2798, 0.3929], ["O", 0.7805, 0.5607, 0.3543], ["O", 0.4977, 0.24, 0.4641], ["N", 0.4901, 0.4671, 0.8776], ["Mg", 0.2288, 0.9349, 0.4289], ["O", 0.0948, 0.9118, 0.6293], ["Mg", 0.9706, 0.721, 0.3557], ["O", 0.6719, 0.1398, 0.6044], ["Sc", 0.623, 0.6781, 0.5133], ["Mg", 0.908, 0.8421, 0.5908], ["Sc", 0.1928, 0.845, 0.5561], ["O", 0.52, 0.2829, 0.3579], ["N", 0.6624, 0.8648, 0.3464], ["O", 0.9752, 0.7028, 0.5481], ["Sc", 0.3311, 0.1772, 0.5198], ["Sc", 0.9964, 0.6947, 0.7938], ["O", 0.6953, 0.6699, 0.5948], ["Sc", 0.0663, 0.2176, 0.6259], ["Sc", 0.4707, 0.954, 0.6213], ["O", 0.3629, 0.1674, 0.7928], ["Sc", 0.1428, 0.2646, 0.2657], ["O", 0.2546, 0.2378, 0.5847], ["O", 0.978, 0.3586, 0.7755], ["O", 0.8338, 0.7008, 0.8375], ["N", 0.7894, 0.4842, 0.6523], ["N", 0.7733, 0.7723, 0.7206], ["N", 0.2772, 0.5942, 0.3702], ["Sc", 0.4971, 0.9186, 0.3284], ["O", 0.3922, 0.0017, 0.2807], ["N", 0.2145, 0.2451, 0.4624], ["Sc", 0.9227, 0.4516, 0.7071], ["O", 0.4789, 0.4835, 0.4192], ["O", 0.2795, 0.7635, 0.6202], ["Sc", 0.2149, 0.6674, 0.4367], ["Mg", 0.5955, 0.9316, 0.7653], ["O", 0.295, 0.7575, 0.5089], ["O", 0.1484, 0.9764, 0.5009], ["Mg", 0.4634, 0.1113, 0.7395], ["O", 0.6719, 0.0884, 0.4763], ["Sc", 0.982, 0.9495, 0.7025], ["Mg", 0.8148, 0.4019, 0.3407], ["Sc", 0.4593, 0.1143, 0.8566], ["O", 0.2368, 0.4663, 0.2428], ["O", 0.7977, 0.0816, 0.7653], ["O", 0.4686, 0.9896, 0.797], ["Sc", 0.6449, 0.4586, 0.4228], ["O", 0.4477, 0.9479, 0.9043], ["O", 0.4522, 0.3098, 0.6734], ["O", 0.3643, 0.0136, 0.6753], ["Mg", 0.3579, 0.6692, 0.5659], ["Sc", 0.6174, 0.2872, 0.649], ["O", 0.917, 0.159, 0.4049], ["O", 0.5577, 0.8501, 0.5675], ["N", 0.4032, 0.7571, 0.2674], ["N", 0.1868, 0.2713, 0.3429], ["Sc", 0.5349, 0.1998, 0.2892], ["Sc", 0.1923, 0.9426, 0.2934], ["Sc", 0.6764, 0.4874, 0.8346], ["N", 0.6558, 0.143, 0.3306], ["O", 0.8254, 0.3854, 0.5344], ["Mg", 0.322, 0.285, 0.8535], ["Mg", 0.6655, 0.5468, 0.2919], ["Mg", 0.1655, 0.9911, 0.8078], ["Sc", 0.3528, 0.8024, 0.8394], ["Mg", 0.852, 0.1776, 0.3287], ["Mg", 0.1785, 0.822, 0.6813], ["O", 0.9448, 0.2988, 0.6595], ["Sc", 0.7766, 0.0202, 0.5639], ["H", 0.7412, 0.698, 0.2038], ["H", 0.2414, 0.1206, 0.2083], ["H", 0.749, 0.412, 0.2261], ["H", 0.3844, 0.8097, 0.2369], ["H", 0.5026, 0.5039, 0.9165], ["H", 0.5375, 0.9517, 0.9079], ["H", 0.2152, 0.0501, 0.918], ["H", 0.1734, 0.5153, 0.816]]}, "definitions": "The barrier for holes is the channel's valence edge less the insulator's, and that for electrons is the insulator's conduction edge less the channel's. By our own rule, the glass's valence edge passes over one filled level for every 20 anions, which in oxides usually puts it 0.2 to 0.7 eV under the highest, and with nitrogen can put it further. Its conduction edge passes over up to as many empty levels that are spread over fewer than ten atoms.", "run_times": ["r²SCAN and HSE06 on the channel in our DFT code, 2 runs (3 to 12 atoms): 22 to 28 s each on 16 vCPUs (AMD EPYC, Intel Xeon).", "melt, quench and vibrations of the glass with PET-MAD, 6 runs (115 atoms): 1,819 to 2,523 s each on 4 vCPUs (AMD EPYC).", "r²SCAN relaxation of the glass in our DFT code, 6 runs (115 atoms): 99 to 1,086 s each on 16 vCPUs (AMD EPYC, Intel Xeon).", "levels of the glass in our DFT code, once with HSE06 and twice with dielectric-dependent PBE0, 6 runs (115 atoms): 257 to 547 s each on 16 vCPUs (AMD EPYC).", "melt and quench of the film with PET-MAD, 16 runs (142 atoms): 1,561 to 2,789 s each on 4 vCPUs (AMD EPYC).", "relaxation of the sheet on the film with PET-MAD and D3, 16 runs (178 atoms): 333 to 704 s each on 4 vCPUs (AMD EPYC).", "r²SCAN+rVV10 relaxation of the stack in our DFT code, 16 runs (178 atoms): 73 to 138 s each on 16 vCPUs (AMD EPYC, Intel Xeon)."]}